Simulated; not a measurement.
{"material": "Si₀.₇₈₁₂₅Ge₀.₂₁₈₇₅/Si₀.₆₅₆₂₅Ge₀.₃₄₃₇₅ on Si₀.₅₉₃₇₅Ge₀.₄₀₆₂₅(001)", "family": "junctions of silicon, germanium and tin", "design": {"substrate": "Si0.59375Ge0.40625", "face": "001", "first": "Si0.78125Ge0.21875", "second": "Si0.65625Ge0.34375"}, "junction": "Si₀.₇₈₁₂₅Ge₀.₂₁₈₇₅/Si₀.₆₅₆₂₅Ge₀.₃₄₃₇₅ on Si₀.₅₉₃₇₅Ge₀.₄₀₆₂₅(001)", "substrate": "Si0.59375Ge0.40625", "face": "001", "method": "VASP. Each layer is strained to the substrate's lattice and relaxed in r²SCAN+rVV10. Its band edges are HSE06's, plus the shift that spin–orbit coupling gives the valence edge in r²SCAN. A superlattice of the two, relaxed in r²SCAN, lines them up. An alloy's conduction edge is the centre of its lowest unfolded valley. Its valence edge comes from the centre of its cell's three top levels, split again by the standard three-band formula, with its parents' calculated splitting under this strain and the cell's own strength of spin–orbit coupling.", "check_against_measurements": {"summary": "Against 19 measured junctions on (001), the barrier for holes missed by 0.10 eV on average, which passed narrowly. Most were measured by only one laboratory each, 17 have pure silicon as one side, and only three differ in tin, by up to 10%. The four barriers for electrons all join silicon to alloys with at most 35% germanium, so those in germanium-rich or tin alloys are unchecked, as are junctions of germanium with its tin alloys, the (110) face and the gaps.", "properties": {"barrier for holes": {"bar": "met", "least_change_taken_as_resolved": "0.2 eV"}, "barrier for electrons": {"bar": "missed, with only four measured junctions against the six needed, though those were 0.05 eV off on average", "least_change_taken_as_resolved": "0.2 eV"}}}, "limits": "The atoms are at rest and the interfaces abrupt. Each layer is taken as coherent and uniform, whether or not it could be grown so. This method's gaps are mostly too small, by up to about 0.3 eV in cubic III–V compounds, 0.5 in cubic II–VI ones and 0.9 in ZnO, so it can close a narrow gap that is really open. Against the centre of the top levels in cells of 256 atoms, in r²SCAN without spin–orbit coupling, an alloy's valence edge was mostly within 0.04 eV, but up to 0.12 too low in alloys of very unlike anions, whose highest, partly localised level lay up to 0.18 above it. The small cell also mixes the valleys, so the conduction edge can lie 0.3 eV above the cell's lowest level, and is then uncertain by about 0.1.", "definition": "A barrier is the step in energy that a carrier meets in passing from the first layer into the second, as the mean of the superlattice's two interfaces. For electrons it is the second layer's conduction edge less the first's, and for holes the first layer's valence edge less the second's.", "barriers_eV": {"HSE06": {"electrons": 0.111, "holes": -0.053}, "HSE06 with spin–orbit coupling": {"electrons": 0.111, "holes": -0.072}}, "alignment_as_calculated": "of type II, with electrons in the first layer and holes in the second, whose edges lie 0.86 eV apart, though its smaller barrier is near enough to zero for the method's error to change the type", "first_layer": {"material": "Si0.78125Ge0.21875", "cell": "one special quasirandom structure of 32 atoms", "unstrained_a_by_Vegards_law_A": 5.48, "mean_strain_in_plane_percent": 0.75, "strain_along_growth_axis_percent": -0.76, "mean_tensile_stress_in_plane_GPa": 1.5, "mean_bond_lengths_A": {"Ge–Ge": 2.44, "Si–Ge": 2.397, "Si–Si": 2.364}, "band_gap_eV": {"HSE06": 0.945, "HSE06 with spin–orbit coupling": 0.929}, "HSE06_valleys_above_conduction_edge_eV": {"Δ": [0.14, 0.15, 0.0], "X": [0.25, 0.24, 0.11], "L": [0.84, 0.84, 0.84, 0.85], "Γ": [2.14]}, "splitting_of_top_two_valence_bands_from_its_parents_under_this_strain_eV": 0.077, "small_cells_own_highest_level_above_the_valence_edge_eV": 0.004, "structure_before_relaxing": {"cell_A": [[7.808, 0.0, 0.0], [0.0, 7.808, 0.0], [0.0, 0.0, 10.883]], "symbols": ["Si", "Si", "Si", "Si", "Si", "Si", "Si", "Si", "Si", "Si", "Ge", "Si", "Si", "Si", "Ge", "Si", "Si", "Si", "Si", "Si", "Si", "Si", "Si", "Ge", "Ge", "Si", "Si", "Si", "Ge", "Ge", "Ge", "Si"], "positions_A": [[0.0, 0.0, 0.68], [1.952, 0.0, 2.041], [1.952, 1.952, 3.401], [0.0, 1.952, 4.762], [0.0, 0.0, 6.122], [1.952, 0.0, 7.482], [1.952, 1.952, 8.843], [0.0, 1.952, 10.203], [0.0, 3.904, 0.68], [1.952, 3.904, 2.041], [1.952, 5.856, 3.401], [0.0, 5.856, 4.762], [0.0, 3.904, 6.122], [1.952, 3.904, 7.482], [1.952, 5.856, 8.843], [0.0, 5.856, 10.203], [3.904, 0.0, 0.68], [5.856, 0.0, 2.041], [5.856, 1.952, 3.401], [3.904, 1.952, 4.762], [3.904, 0.0, 6.122], [5.856, 0.0, 7.482], [5.856, 1.952, 8.843], [3.904, 1.952, 10.203], [3.904, 3.904, 0.68], [5.856, 3.904, 2.041], [5.856, 5.856, 3.401], [3.904, 5.856, 4.762], [3.904, 3.904, 6.122], [5.856, 3.904, 7.482], [5.856, 5.856, 8.843], [3.904, 5.856, 10.203]]}, "structure_after_relaxing": {"cell_A": [[7.808, 0.0, 0.0], [0.0, 7.808, 0.0], [0.0, 0.0, 10.877]], "symbols": ["Si", "Si", "Si", "Si", "Si", "Si", "Si", "Si", "Si", "Si", "Ge", "Si", "Si", "Si", "Ge", "Si", "Si", "Si", "Si", "Si", "Si", "Si", "Si", "Ge", "Ge", "Si", "Si", "Si", "Ge", "Ge", "Ge", "Si"], "positions_A": [[0.001, 0.009, 0.69], [1.945, 0.024, 2.025], [1.946, 1.941, 3.392], [0.003, 1.945, 4.748], [-0.003, 0.007, 6.108], [1.944, 0.021, 7.447], [1.919, 1.945, 8.815], [-0.0, 1.943, 10.201], [-0.003, 3.894, 0.686], [1.925, 3.88, 2.049], [1.942, 5.866, 3.399], [-0.02, 5.863, 4.779], [0.021, 3.898, 6.089], [1.924, 3.884, 7.472], [1.944, 5.864, 8.838], [0.004, 5.863, 10.248], [3.903, -0.013, 0.709], [5.863, -0.0, 2.045], [5.863, 1.945, 3.398], [3.902, 1.925, 4.723], [3.907, 0.012, 6.112], [5.864, 0.025, 7.453], [5.887, 1.92, 8.837], [3.903, 1.922, 10.173], [3.908, 3.917, 0.705], [5.883, 3.903, 2.07], [5.867, 5.862, 3.406], [3.925, 5.883, 4.754], [3.882, 3.894, 6.093], [5.885, 3.88, 7.48], [5.863, 5.891, 8.862], [3.899, 5.883, 10.223]]}}, "second_layer": {"material": "Si0.65625Ge0.34375", "cell": "one special quasirandom structure of 32 atoms", "unstrained_a_by_Vegards_law_A": 5.507, "mean_strain_in_plane_percent": 0.25, "strain_along_growth_axis_percent": -0.41, "mean_tensile_stress_in_plane_GPa": 0.7, "mean_bond_lengths_A": {"Ge–Ge": 2.437, "Si–Ge": 2.395, "Si–Si": 2.362}, "band_gap_eV": {"HSE06": 1.004, "HSE06 with spin–orbit coupling": 0.968}, "HSE06_valleys_above_conduction_edge_eV": {"Δ": [0.08, 0.08, 0.0], "X": [0.18, 0.19, 0.12], "L": [0.67, 0.66, 0.65, 0.67], "Γ": [1.93]}, "splitting_of_top_two_valence_bands_from_its_parents_under_this_strain_eV": 0.023, "small_cells_own_highest_level_above_the_valence_edge_eV": 0.002, "structure_before_relaxing": {"cell_A": [[7.808, 0.0, 0.0], [0.0, 7.808, 0.0], [0.0, 0.0, 10.988]], "symbols": ["Si", "Si", "Si", "Ge", "Si", "Si", "Si", "Si", "Ge", "Ge", "Ge", "Si", "Ge", "Si", "Si", "Si", "Si", "Ge", "Ge", "Si", "Si", "Si", "Si", "Ge", "Ge", "Si", "Ge", "Si", "Si", "Si", "Ge", "Si"], "positions_A": [[0.0, 0.0, 0.687], [1.952, 0.0, 2.06], [1.952, 1.952, 3.434], [0.0, 1.952, 4.807], [0.0, 0.0, 6.181], [1.952, 0.0, 7.554], [1.952, 1.952, 8.928], [0.0, 1.952, 10.301], [0.0, 3.904, 0.687], [1.952, 3.904, 2.06], [1.952, 5.856, 3.434], [0.0, 5.856, 4.807], [0.0, 3.904, 6.181], [1.952, 3.904, 7.554], [1.952, 5.856, 8.928], [0.0, 5.856, 10.301], [3.904, 0.0, 0.687], [5.856, 0.0, 2.06], [5.856, 1.952, 3.434], [3.904, 1.952, 4.807], [3.904, 0.0, 6.181], [5.856, 0.0, 7.554], [5.856, 1.952, 8.928], [3.904, 1.952, 10.301], [3.904, 3.904, 0.687], [5.856, 3.904, 2.06], [5.856, 5.856, 3.434], [3.904, 5.856, 4.807], [3.904, 3.904, 6.181], [5.856, 3.904, 7.554], [5.856, 5.856, 8.928], [3.904, 5.856, 10.301]]}, "structure_after_relaxing": {"cell_A": [[7.808, 0.0, 0.0], [0.0, 7.808, 0.0], [0.0, 0.0, 10.969]], "symbols": ["Si", "Si", "Si", "Ge", "Si", "Si", "Si", "Si", "Ge", "Ge", "Ge", "Si", "Ge", "Si", "Si", "Si", "Si", "Ge", "Ge", "Si", "Si", "Si", "Si", "Ge", "Ge", "Si", "Ge", "Si", "Si", "Si", "Ge", "Si"], "positions_A": [[0.033, 0.007, 0.653], [1.957, 0.021, 2.036], [1.981, 1.916, 3.432], [0.03, 1.921, 4.807], [0.003, -0.021, 6.2], [1.952, -0.007, 7.541], [1.931, 1.945, 8.881], [0.001, 1.927, 10.241], [-0.018, 3.897, 0.654], [1.952, 3.883, 2.086], [1.953, 5.895, 3.462], [0.0, 5.884, 4.835], [0.01, 3.926, 6.201], [1.976, 3.91, 7.573], [1.958, 5.863, 8.908], [0.028, 5.881, 10.268], [3.872, -0.02, 0.67], [5.853, -0.009, 2.006], [5.826, 1.966, 3.431], [3.875, 1.947, 4.828], [3.9, 0.006, 6.185], [5.855, 0.02, 7.515], [5.877, 1.937, 8.88], [3.904, 1.922, 10.246], [3.922, 3.927, 0.671], [5.856, 3.912, 2.058], [5.856, 5.842, 3.461], [3.903, 5.86, 4.856], [3.892, 3.896, 6.186], [5.832, 3.883, 7.547], [5.849, 5.871, 8.908], [3.875, 5.886, 10.274]]}}, "superlattice_before_relaxing": {"cell_A": [[7.808, 0.0, 0.0], [0.0, 7.808, 0.0], [0.0, 0.0, 32.768]], "symbols": ["Si", "Si", "Si", "Si", "Si", "Si", "Si", "Si", "Si", "Si", "Ge", "Si", "Si", "Si", "Ge", "Si", "Si", "Si", "Si", "Si", "Si", "Si", "Si", "Ge", "Ge", "Si", "Si", "Si", "Ge", "Ge", "Ge", "Si", "Si", "Si", "Si", "Si", "Si", "Si", "Ge", "Si", "Si", "Si", "Si", "Si", "Ge", "Si", "Si", "Si", "Si", "Si", "Si", "Ge", "Si", "Si", "Si", "Si", "Ge", "Ge", "Ge", "Si", "Ge", "Si", "Si", "Si", "Si", "Ge", "Ge", "Si", "Si", "Si", "Si", "Ge", "Ge", "Si", "Ge", "Si", "Si", "Si", "Ge", "Si", "Si", "Si", "Si", "Ge", "Ge", "Ge", "Ge", "Si", "Si", "Ge", "Ge", "Si", "Ge", "Si", "Ge", "Si"], "positions_A": [[0.001, 0.009, 0.69], [1.945, 0.024, 2.025], [1.946, 1.941, 3.392], [0.003, 1.945, 4.748], [7.805, 0.007, 6.108], [1.944, 0.021, 7.447], [1.919, 1.945, 8.815], [7.808, 1.943, 10.201], [7.804, 3.894, 0.686], [1.925, 3.88, 2.049], [1.942, 5.866, 3.399], [7.788, 5.863, 4.779], [0.021, 3.898, 6.089], [1.924, 3.884, 7.472], [1.944, 5.864, 8.838], [0.004, 5.863, 10.248], [3.903, 7.794, 0.709], [5.863, 7.808, 2.045], [5.863, 1.945, 3.398], [3.902, 1.925, 4.723], [3.907, 0.012, 6.112], [5.864, 0.025, 7.453], [5.887, 1.92, 8.837], [3.903, 1.922, 10.173], [3.908, 3.917, 0.705], [5.883, 3.903, 2.07], [5.867, 5.862, 3.406], [3.925, 5.883, 4.754], [3.882, 3.894, 6.093], [5.885, 3.88, 7.48], [5.863, 5.891, 8.862], [3.899, 5.883, 10.223], [0.001, 0.009, 11.567], [1.945, 0.024, 12.901], [1.946, 1.941, 14.269], [0.003, 1.945, 15.624], [7.804, 3.894, 11.563], [1.925, 3.88, 12.926], [1.942, 5.866, 14.276], [7.788, 5.863, 15.656], [3.903, 7.794, 11.586], [5.863, 7.808, 12.922], [5.863, 1.945, 14.275], [3.902, 1.925, 15.599], [3.908, 3.917, 11.582], [5.883, 3.903, 12.947], [5.867, 5.862, 14.283], [3.925, 5.883, 15.631], [0.033, 0.007, 16.968], [1.957, 0.021, 18.351], [1.981, 1.916, 19.747], [0.03, 1.921, 21.122], [0.003, 7.786, 22.515], [1.952, 7.801, 23.856], [1.931, 1.945, 25.196], [0.001, 1.927, 26.556], [7.79, 3.897, 16.97], [1.952, 3.883, 18.402], [1.953, 5.895, 19.777], [0.0, 5.884, 21.15], [0.01, 3.926, 22.517], [1.976, 3.91, 23.888], [1.958, 5.863, 25.224], [0.028, 5.881, 26.584], [3.872, 7.788, 16.985], [5.853, 7.799, 18.321], [5.826, 1.966, 19.746], [3.875, 1.947, 21.143], [3.9, 0.006, 22.5], [5.855, 0.02, 23.83], [5.877, 1.937, 25.195], [3.904, 1.922, 26.561], [3.922, 3.927, 16.986], [5.856, 3.912, 18.373], [5.856, 5.842, 19.776], [3.903, 5.86, 21.171], [3.892, 3.896, 22.502], [5.832, 3.883, 23.862], [5.849, 5.871, 25.223], [3.875, 5.886, 26.589], [0.033, 0.007, 27.937], [1.957, 0.021, 29.32], [1.981, 1.916, 30.716], [0.03, 1.921, 32.091], [7.79, 3.897, 27.938], [1.952, 3.883, 29.37], [1.953, 5.895, 30.745], [0.0, 5.884, 32.119], [3.872, 7.788, 27.953], [5.853, 7.799, 29.29], [5.826, 1.966, 30.714], [3.875, 1.947, 32.112], [3.922, 3.927, 27.955], [5.856, 3.912, 29.341], [5.856, 5.842, 30.744], [3.903, 5.86, 32.139]]}, "superlattice_after_relaxing": {"cell_A": [[7.808, 0.0, 0.0], [0.0, 7.808, 0.0], [0.0, 0.0, 32.768]], "symbols": ["Si", "Si", "Si", "Si", "Si", "Si", "Si", "Si", "Si", "Si", "Ge", "Si", "Si", "Si", "Ge", "Si", "Si", "Si", "Si", "Si", "Si", "Si", "Si", "Ge", "Ge", "Si", "Si", "Si", "Ge", "Ge", "Ge", "Si", "Si", "Si", "Si", "Si", "Si", "Si", "Ge", "Si", "Si", "Si", "Si", "Si", "Ge", "Si", "Si", "Si", "Si", "Si", "Si", "Ge", "Si", "Si", "Si", "Si", "Ge", "Ge", "Ge", "Si", "Ge", "Si", "Si", "Si", "Si", "Ge", "Ge", "Si", "Si", "Si", "Si", "Ge", "Ge", "Si", "Ge", "Si", "Si", "Si", "Ge", "Si", "Si", "Si", "Si", "Ge", "Ge", "Ge", "Ge", "Si", "Si", "Ge", "Ge", "Si", "Ge", "Si", "Ge", "Si"], "positions_A": [[-0.009, -0.016, 0.716], [1.952, 0.018, 2.024], [1.947, 1.937, 3.393], [0.004, 1.945, 4.747], [7.804, 0.007, 6.106], [1.943, 0.021, 7.447], [1.918, 1.945, 8.813], [7.808, 1.943, 10.2], [7.813, 3.917, 0.717], [1.931, 3.884, 2.065], [1.948, 5.869, 3.409], [7.787, 5.863, 4.777], [0.021, 3.898, 6.087], [1.922, 3.883, 7.472], [1.943, 5.863, 8.838], [0.004, 5.863, 10.248], [3.912, 7.813, 0.698], [5.855, 7.808, 2.058], [5.862, 1.946, 3.403], [3.901, 1.923, 4.725], [3.908, 0.013, 6.116], [5.865, 0.026, 7.452], [5.889, 1.919, 8.836], [3.903, 1.923, 10.17], [3.9, 3.898, 0.693], [5.876, 3.902, 2.072], [5.86, 5.86, 3.411], [3.925, 5.884, 4.764], [3.881, 3.892, 6.095], [5.886, 3.879, 7.48], [5.863, 5.892, 8.861], [3.898, 5.883, 10.222], [0.003, 0.01, 11.565], [1.946, 0.027, 12.903], [1.948, 1.948, 14.27], [-0.001, 1.923, 15.614], [7.802, 3.893, 11.56], [1.922, 3.877, 12.917], [1.94, 5.86, 14.265], [7.789, 5.885, 15.646], [3.9, 7.795, 11.582], [5.862, 7.809, 12.909], [5.86, 1.936, 14.269], [3.905, 1.931, 15.599], [3.91, 3.917, 11.582], [5.886, 3.903, 12.95], [5.869, 5.873, 14.274], [3.923, 5.88, 15.613], [0.024, 0.009, 16.995], [1.968, 0.019, 18.346], [1.986, 1.915, 19.746], [0.033, 1.921, 21.125], [0.004, 7.785, 22.517], [1.952, 7.8, 23.858], [1.932, 1.945, 25.194], [0.002, 1.928, 26.55], [7.782, 3.895, 16.989], [1.96, 3.884, 18.399], [1.959, 5.896, 19.778], [0.001, 5.885, 21.148], [0.012, 3.927, 22.517], [1.976, 3.911, 23.889], [1.959, 5.863, 25.222], [0.03, 5.88, 26.578], [3.88, 7.809, 16.96], [5.842, 7.809, 18.334], [5.822, 1.965, 19.763], [3.872, 1.947, 21.153], [3.899, 0.005, 22.505], [5.856, 0.021, 23.83], [5.877, 1.938, 25.193], [3.903, 1.922, 26.559], [3.931, 3.907, 16.972], [5.848, 3.903, 18.387], [5.85, 5.842, 19.778], [3.903, 5.859, 21.178], [3.891, 3.897, 22.508], [5.832, 3.884, 23.862], [5.848, 5.871, 25.223], [3.873, 5.886, 26.588], [0.034, 0.007, 27.926], [1.948, 0.022, 29.319], [1.974, 1.915, 30.721], [0.018, 1.945, 32.106], [7.791, 3.898, 27.933], [1.95, 3.882, 29.371], [1.942, 5.896, 30.746], [-0.0, 5.86, 32.144], [3.871, 7.788, 27.955], [5.861, 7.797, 29.281], [5.832, 1.965, 30.698], [3.888, 1.923, 32.087], [3.921, 3.928, 27.954], [5.859, 3.914, 29.335], [5.867, 5.843, 30.741], [3.905, 5.884, 32.113]]}, "run_times": ["r²SCAN+rVV10 relaxation of a strained layer in VASP, 2 runs (32 atoms): 952 to 1,167 s each on 16 vCPUs (AMD EPYC).", "r²SCAN and HSE06 levels of a strained layer in VASP, 2 runs (32 atoms): 828 to 1,386 s each on 16 vCPUs (AMD EPYC).", "r²SCAN levels of a strained layer, without and with spin–orbit coupling, in VASP, 2 runs (32 atoms): 311 to 431 s each on 16 vCPUs (AMD EPYC).", "r²SCAN relaxation of the superlattice in VASP (96 atoms): 384 s on 60 vCPUs (AMD EPYC)."]}